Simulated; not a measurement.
{"formula": "Zr5Sb3As", "space_group": "P6_3/mcm", "property": "electric field gradients and quadrupole couplings", "method": {"name": "r²SCAN", "program": "dft", "known_error": "In our tests on 74 crystals, 83 quadrupole couplings of various elements lay typically 10% from the measured ones, and within 25% four times in five, though small ones can be far off."}, "notes": ["The gradients are for atoms at rest. Vzz is the tensor's principal value of largest size. A coupling is the size of eQVzz/h, for the isotope's tabulated quadrupole moment Q (Stone, IAEA, INDC(NDS)-0833, 2021). A site's number counts its element's sites in the structure's order.", "Spin–orbit coupling is left out, which can move the gradients at and beside Sb. In our tests it moved some heavy elements' by next to nothing, and Bi's in Bi₂Se₃ by over half."], "caution": "Some of these results are doubtful; see the notes after them.", "values": {"sites": {"Zr1": {"Vzz_1e21_V_per_m2": -2.33, "asymmetry": 0.0, "isotope": "91Zr", "quadrupole_coupling_size_MHz": 9.91, "highest_NQR_line_MHz": 2.97}, "Zr2": {"Vzz_1e21_V_per_m2": 4.72, "asymmetry": 0.6, "isotope": "91Zr", "quadrupole_coupling_size_MHz": 20.1, "highest_NQR_line_MHz": 5.67}, "Sb": {"Vzz_1e21_V_per_m2": 10.3, "asymmetry": 0.13, "isotope": "121Sb", "quadrupole_coupling_size_MHz": 135, "highest_NQR_line_MHz": 40.4}, "As": {"Vzz_1e21_V_per_m2": 10.2, "asymmetry": 0.0, "Vzz_axis": "along c (towards a neighbouring As)", "isotope": "75As", "quadrupole_coupling_size_MHz": 76.5, "highest_NQR_line_MHz": 38.2}}}, "structure": {"cell": {"a": 8.629, "c": 5.95}, "sites": [["Zr", "4d", "1/3", "2/3", 0], ["Zr", "6g", 0.2625, 0, 0.25], ["Sb", "6g", 0.6043, 0, 0.25], ["As", "2b", 0, 0, 0]], "relaxed_in": "r²SCAN", "starting_structure": "a calculated one from the Materials Project"}, "ground_state": {"method": "r²SCAN", "program": "dft", "energy_above_hull_meV_per_atom": 23, "magnetic_order": "none"}, "notes_on_the_results": {"notes": ["By Löwdin's projections, As's p orbital along the axis of Vzz holds 1.14 electrons, and the two across it 1.31 each on average. These counts move charge from anions to cations, so they compare only between sites with like neighbours, and to about 0.03 electron. In our tests an imbalance of under 0.2 electron followed the gradient poorly.", "At Zr1, Zr2 and Sb, a coarser mesh of k-points may change the gradient by up to a quarter, or by 0.04 × 10²¹ V/m² where it is small."]}, "run_times": {"this_property": ["r²SCAN single point with electric field gradients, 2 runs (18 atoms): 13 s (324 k-points) and 17 s (704 k-points) on 16 vCPUs (AMD EPYC).", "r²SCAN single point (18 atoms, 324 k-points): 18 s on 16 vCPUs (AMD EPYC).", "Together these used 13 vCPU-minutes."]}}